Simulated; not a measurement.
{"formula": "ZnBeTe2", "space_group": "Pmn2_1", "property": "point defect", "of": {"defect": "Zn vacancy"}, "method": {"name": "r²SCAN+rVV10 supercell at one k-point, searched from several starting structures in PBEsol, corrected for its size, and set against HSE06's band edges", "program": "VASP 6.6.1, with our DFT code for the band edges and the permittivity, and pydefect 0.10.1 for the correction", "known_error": "This sort of defect wasn't checked systematically, but donors' levels deeper than 0.1 eV were 0.4 eV from measured ones on average, and anion vacancies' 0.6 eV, and localised holes were up to 0.8 eV too deep; formation energies were 0.5 eV off for Schottky and Frenkel pairs, nearly all in halides, and a like calculation of neutral oxygen vacancies was 0.8 eV off."}, "notes": ["Charges from +4 to −2 were calculated, in a supercell of 48 atoms whose images lie 9.9 Å apart. There, at one mean-value k-point, away from Γ, VASP relaxed 32 defect structures with PBEsol, and then, with r²SCAN+rVV10, the best at each charge that the defect held. A relaxation stops, often at its first step in the second functional, once it is predicted to gain under 4 meV more in the first or 8 meV in the second, and that gain is counted. One that runs out of steps may have up to 50 meV left. The size correction (after Kumagai and Oba) uses a static permittivity of 9.0 to 9.3 by axis.", "At a charge of 0 or above, the vacancy's holes can bond the anions around it in many ways. So further starting structures brought those anions together, or moved one towards the empty site. The most promising new structures, if any, were also relaxed in r²SCAN+rVV10, and count where it finds them clearly lower. A still lower one isn't ruled out.", "The remaining notes are on the crystal's structure and ground state.", "The gap in r²SCAN+rVV10 is typically 20 to 30% too narrow, by our tests.", "With spin–orbit coupling a gap in r²SCAN+rVV10 is usually too narrow, so it needn't be nearer the real one than the gap without."], "caution": "Some of these results are doubtful; see the notes after them.", "structure": {"cell": {"a": 4.121, "b": 7.19, "c": 6.796}, "sites": [["Zn", "2a", 0, 0.0901, 0], ["Be", "2a", 0, 0.4222, 0.4972], ["Te", "2a", 0, 0.1013, 0.3837], ["Te", "2a", 0, 0.4316, 0.8623]], "relaxed_in": "r²SCAN+rVV10", "starting_structure": "a calculated one from the Alexandria database"}, "values": {"host_band_gap_eV": 2.57, "stable_charges": [0, -1, -2], "further_charges_may_be_stable": true, "transition_levels": [{"charges": "0/-1", "above_valence_band_eV": null, "below_conduction_band_eV": null}, {"charges": "-1/-2", "above_valence_band_eV": 0.65, "below_conduction_band_eV": 1.92}], "formation_energy_with_fermi_level_at_valence_band_top_eV": {"0": null, "-1": 1.71, "-2": 2.36}, "formation_energy_with_fermi_level_in_mid_gap_eV": -0.21, "growth_for_these_energies": {"favours_the_defect": "most", "chemical_potentials_from_elements_at_0_K_eV": {"Zn": -1.07}, "in_equilibrium_with": ["the phases into which the crystal would decompose, in its place", "elemental Te", "solid ZnTe from the Materials Project"]}, "opposite_growth": {"chemical_potentials_from_elements_at_0_K_eV": {"Zn": -0.15}, "in_equilibrium_with": ["the phases into which the crystal would decompose, in its place", "elemental Be", "solid BeTe from the Materials Project", "solid ZnTe from the Materials Project"], "adds_to_formation_energy_eV": 0.92}, "unpaired_electrons": {"-1": 1, "-2": 0}}, "ground_state": {"method": "r²SCAN+rVV10", "program": "our DFT code", "energy_above_hull_meV_per_atom": 24, "magnetic_order": "none"}, "notes_on_the_results": {"notes": ["Aligned by the mean electrostatic potential, HSE06's valence-band top lies 0.27 eV below r²SCAN+rVV10's, and its conduction-band bottom 0.21 eV above r²SCAN+rVV10's, whose gap is 2.10 eV with the supercell's settings. These values leave out spin–orbit coupling, which narrows the ground state's gap by 0.25 eV. Unless it is said below, a deep level stays put while those edges move, so its depth changes by that edge's shift.", "The level (0/−1) isn't given: a further hole may well be held like the one before it, but this method can't show how deeply. At the level (−1/−2) the hole is localised on and around one Te (one with 1 Be and 2 Zn neighbours), though it is at the point of spreading. Its energy is taken from the orbital that it empties, in the distorted cell with that orbital filled, since r²SCAN would spread it out, and moves with the valence-band top from r²SCAN to HSE06. In our tests holes that spread this far over their neighbours came out 0.2 to 0.3 eV too deep in a cell of the usual size. It isn't known whether the defect can turn positive.", "At a charge of −2, its 4 nearest Te (at first 2.60 to 2.63 Å away) move about 0.15 Å inwards. At a charge of −1 the defect has the localised hole. 33% of its orbital is on one Te, with 25% in all on two more Te nearby. The first Te's bond to Be, of 2.39 Å, lengthens by 0.04 Å, and its 2 bonds to Zn, of 2.56 Å, lengthen by between 0.05 and 0.08 Å.", "These energies put the crystal 24 meV per atom above its competing phases of other formulas, which is within the functional's error, so it is taken as level with them, which narrows the chemical potentials' range or fixes them.", "The following capture's numbers are only for information, and aren't settled, since the carrier is loosely trapped, and in GaN such a one's emission came out 0.8 eV too low. At a charge of −1 the defect can capture an electron from the conduction-band bottom, which frees 1.92 eV. The atoms then move, by 2.2 amu^½ Å in mass-weighted distance, and give 0.12 eV to phonons, so the emission peaks at 1.80 eV. Of that relaxation, 0.03 eV is the correction for the cell's size, mostly for the ions' polarisation beyond it. The motion and its forces are only those within the cell. By the forces that set off that motion, the phonons' mean energy is 29 meV, and so the Huang–Rhys factor is 4.3. That makes the band 0.14 eV wide at half its height in the cold, and 0.20 eV at 300 K. The two states' parabolas cross 6.5 eV up, which is the classical barrier to capture without light. Any error in HSE06's gap passes into these energies.", "These further numbers aren't settled. A state at a charge of 0 isn't counted, since this method can't put a further, loosely held hole on the same footing as the trapped first one. If it is counted, then by r²SCAN+rVV10's own states, at +4, +3, +2, 0, −1 and −2, without the trapped one, (0/−1) lies 0.05 eV above the valence-band top. A carrier in a wide orbital is counted from its band edge there, and moves with it from r²SCAN to HSE06. The energy of so spread a hole depends on the cell. At its one k-point, the perfect crystal's highest filled level lies 0.42 eV below the valence-band top.", "These numbers aren't settled, and are only for information. With the Fermi level at the valence-band top, the formation energy came out at 1.65 eV or less at a charge of 0. A bound isn't a run's energy, but that of the next charge with a weakly bound carrier added.", "With the Fermi level less than 1.39 eV below the conduction-band bottom its energy is below zero, so it would form until it had pushed the Fermi level back.", "HSE06 often makes so wide a gap too narrow, by a few tenths of an eV or, in the widest, by over 2 eV, so levels may lie further from one edge or both than is given, and one just inside the true gap may be missed. The edges' error also passes into the formation energies of charged states, and of those with a shallow or localised carrier."]}, "run_times": {"this_property": ["Our DFT code, r²SCAN single point, 2 runs (8 atoms): 4 s (54 k-points) and 10 s (180 k-points) on 4 vCPUs (AMD EPYC).", "Our DFT code, r²SCAN single point with band energies, 4 runs (8 atoms, 54 k-points): from 6 s (bands at 7 k-points) to 14 s (bands at 78 k-points) on 4 vCPUs (AMD EPYC), summing to 34 s.", "Our DFT code, HSE06 single point with band energies (8 atoms, 54 k-points, bands at 3 k-points): 48 s on 16 vCPUs (AMD EPYC).", "Our DFT code, r²SCAN single point with band energies (8 atoms, 108 k-points, bands at 4 k-points): 16 s on 4 vCPUs (AMD EPYC).", "Our DFT code, r²SCAN DFPT Γ-point phonons, permittivity and Born charges with their ground state (8 atoms, 72 k-points, further k-points of its own for the field's response): 38 s on 16 vCPUs (AMD EPYC).", "pydefect, finite-size charge corrections, 30 runs: 2 to 4 s each on 4 vCPUs, summing to 66 s.", "Its runs, timed or not, include those on the perfect crystal, and any on an element, but not those behind its hull of competing phases."]}}